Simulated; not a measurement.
{"material": "amorphous Sc₀.₉Nd₀.₁O₁.₂₉N₀.₁₄ on GaN", "family": "amorphous insulators on GaN and silicon carbide", "design": {"channel": "GaN", "host": "Sc", "guest": "Nd", "share": 0.1, "nitrogen": 0.1}, "what": "one periodic stack of partly crystallised Sc₀.₉Nd₀.₁O₁.₂₉N₀.₁₄ and GaN(0001), with two interfaces", "formula": "Ga120Nd5Sc43H18N128O69", "method": "Quenched from the melt with the learned potential PET-MAD, and partly relaxed in r²SCAN (our DFT code) with the channel's inner planes held. The barriers use this stack's line-up, HSE06 edges for the channel, and dielectric-dependent PBE0 edges for the vibrating glass. The channel is two mirrored halves, whose backs are capped with hydrogen and face each other across a gap.", "check_against_measurements": {"summary": "Barriers for holes were compared with 18 photoemission values from three groups, mostly of simple oxides on GaN. A change of insulator within one group's values was 0.63 eV off, against 1.03 eV for predicting no change, but among the metal oxides alone it was hardly better than predicting no change. Barriers for electrons failed the same check (1.6 eV off, no better than no change), and oxynitrides, the interface's own dipole and the other properties are unchecked.", "properties": {"barrier for holes": {"bar": "missed, with an error in a change of 0.63 eV, where 0.5 was allowed and predicting no change gives 1.03", "least_change_taken_as_resolved": "0.65 eV"}}, "failed": {"barrier for electrons": "an error in a change of 1.63 eV, against a bar of 0.50 and 1.60 for predicting no change"}}, "known_limit": "Against 12 measured cases on GaN and SiC, ten of this method's conduction edges were within about 0.8 eV, as often high as low. MgO's was about 3 eV too low, and that of an oxide of Al and Ti 1.5 eV too high. So a change in the barrier for electrons between insulators was no better than predicting none. Where our DFT code holds a lanthanide's 4f shell in the core, it uses pslibrary's PAW files with an added f projector. That projector was set by agreement with VASP, so a repeat in VASP isn't wholly independent.", "caveats": ["The learned potential treated Nd as La. DFT has Nd with its 4f shell in the core, so the edges leave out any 4f levels.", "By our own rule, a cell is partly crystallised if its cations' strongest Bragg peak is over half a perfect crystal's. Glassy ones have 0.15 to 0.4 of it, and some lie between.", "The hybrid's gaps of these glasses can miss those of real films by about 2 eV either way. Silica's is 9.9 eV against a measured 8.9 (Afanas'ev and Stesmans, 2000), and MgO's barriers on GaN are 2.3 eV for holes and 0.1 for electrons, against a measured 1.2 and 2.8 (Supardan and colleagues, 2019)."], "quench_ps": 13.8, "partly_crystallised": true, "strongest_bragg_peak_of_the_cations": 0.625, "barriers_ev": {"electrons": 1.588, "holes": 0.012}, "r2scan_gap_at_one_k_point_ev": 1.703, "largest_force_left_ev_angstrom": 0.079, "structure_from_learned_potential": {"lattice_angstrom": [[9.567, 5.524, 0.0], [-9.567, 5.524, 0.0], [0.0, 0.0, 46.485]], "sites_fractional": [["Ga", 0.0036, 0.5025, 0.6064], ["Ga", 0.1664, 0.8325, 0.6033], ["Ga", 0.9989, 0.9995, 0.6041], ["Ga", 0.1672, 0.3347, 0.6017], ["Ga", 0.3343, 0.6681, 0.6021], ["Ga", 0.3328, 0.1667, 0.6035], ["Ga", 0.5045, 0.5036, 0.6051], ["Ga", 0.6719, 0.8357, 0.6063], ["Ga", 0.4995, 0.9993, 0.6016], ["Ga", 0.6683, 0.3346, 0.5948], ["Ga", 0.8333, 0.6661, 0.6057], ["Ga", 0.8366, 0.1676, 0.6027], ["N", 0.1668, 0.667, 0.5894], ["N", 0.3327, 0.0004, 0.5894], ["N", 0.1667, 0.1663, 0.5895], ["N", 0.3375, 0.5012, 0.5898], ["N", 0.5036, 0.8343, 0.5896], ["N", 0.5002, 0.3349, 0.5899], ["N", 0.6696, 0.6671, 0.5904], ["N", 0.8346, 0.0009, 0.5898], ["N", 0.6675, 0.1667, 0.5888], ["N", 0.8364, 0.5023, 0.5902], ["N", 0.9982, 0.8311, 0.5905], ["N", 0.0011, 0.3366, 0.5893], ["Ga", 0.1667, 0.6666, 0.5478], ["Ga", 0.3327, 0.9997, 0.5475], ["Ga", 0.1659, 0.166, 0.5476], ["Ga", 0.3342, 0.5004, 0.5477], ["Ga", 0.5011, 0.8329, 0.5478], ["Ga", 0.4977, 0.3338, 0.5469], ["Ga", 0.6673, 0.6671, 0.5485], ["Ga", 0.8332, 0.9992, 0.548], ["Ga", 0.667, 0.1648, 0.5463], ["Ga", 0.8368, 0.5034, 0.5472], ["Ga", 0.9996, 0.8331, 0.5482], ["Ga", 0.0002, 0.3343, 0.5477], ["N", 0.0, 0.5, 0.5339], ["N", 0.1667, 0.8333, 0.5339], ["N", 0.0, 0.0, 0.5339], ["N", 0.1667, 0.3333, 0.5339], ["N", 0.3333, 0.6667, 0.5339], ["N", 0.3333, 0.1667, 0.5339], ["N", 0.5, 0.5, 0.5339], ["N", 0.6667, 0.8333, 0.5339], ["N", 0.5, 0.0, 0.5339], ["N", 0.6667, 0.3333, 0.5339], ["N", 0.8333, 0.6667, 0.5339], ["N", 0.8333, 0.1667, 0.5339], ["Ga", 0.0, 0.5, 0.4918], ["Ga", 0.1667, 0.8333, 0.4918], ["Ga", 0.0, 0.0, 0.4918], ["Ga", 0.1667, 0.3333, 0.4918], ["Ga", 0.3333, 0.6667, 0.4918], ["Ga", 0.3333, 0.1667, 0.4918], ["Ga", 0.5, 0.5, 0.4918], ["Ga", 0.6667, 0.8333, 0.4918], ["Ga", 0.5, 0.0, 0.4918], ["Ga", 0.6667, 0.3333, 0.4918], ["Ga", 0.8333, 0.6667, 0.4918], ["Ga", 0.8333, 0.1667, 0.4918], ["N", 0.1667, 0.6667, 0.4781], ["N", 0.3333, 1.0, 0.4781], ["N", 0.1667, 0.1667, 0.4781], ["N", 0.3333, 0.5, 0.4781], ["N", 0.5, 0.8333, 0.4781], ["N", 0.5, 0.3333, 0.4781], ["N", 0.6667, 0.6667, 0.4781], ["N", 0.8333, 1.0, 0.4781], ["N", 0.6667, 0.1667, 0.4781], ["N", 0.8333, 0.5, 0.4781], ["N", 0.0, 0.8333, 0.4781], ["N", 1.0, 0.3333, 0.4781], ["Ga", 0.1667, 0.6667, 0.436], ["Ga", 0.3333, 1.0, 0.436], ["Ga", 0.1667, 0.1667, 0.436], ["Ga", 0.3333, 0.5, 0.436], ["Ga", 0.5, 0.8333, 0.436], ["Ga", 0.5, 0.3333, 0.436], ["Ga", 0.6667, 0.6667, 0.436], ["Ga", 0.8333, 1.0, 0.436], ["Ga", 0.6667, 0.1667, 0.436], ["Ga", 0.8333, 0.5, 0.436], ["Ga", 0.0, 0.8333, 0.436], ["Ga", 1.0, 0.3333, 0.436], ["N", 0.0, 0.5, 0.4222], ["N", 0.1667, 0.8333, 0.4222], ["N", 0.0, 0.0, 0.4222], ["N", 0.1667, 0.3333, 0.4222], ["N", 0.3333, 0.6667, 0.4222], ["N", 0.3333, 0.1667, 0.4222], ["N", 0.5, 0.5, 0.4222], ["N", 0.6667, 0.8333, 0.4222], ["N", 0.5, 0.0, 0.4222], ["N", 0.6667, 0.3333, 0.4222], ["N", 0.8333, 0.6667, 0.4222], ["N", 0.8333, 0.1667, 0.4222], ["Ga", 0.0, 0.5, 0.3801], ["Ga", 0.1667, 0.8333, 0.3801], ["Ga", 0.0, 0.0, 0.3801], ["Ga", 0.1667, 0.3333, 0.3801], ["Ga", 0.3333, 0.6667, 0.3801], ["Ga", 0.3333, 0.1667, 0.3801], ["Ga", 0.5, 0.5, 0.3801], ["Ga", 0.6667, 0.8333, 0.3801], ["Ga", 0.5, 0.0, 0.3801], ["Ga", 0.6667, 0.3333, 0.3801], ["Ga", 0.8333, 0.6667, 0.3801], ["Ga", 0.8333, 0.1667, 0.3801], ["N", 0.1667, 0.6667, 0.3663], ["N", 0.3333, 1.0, 0.3663], ["N", 0.1667, 0.1667, 0.3663], ["N", 0.3333, 0.5, 0.3663], ["N", 0.5, 0.8333, 0.3663], ["N", 0.5, 0.3333, 0.3663], ["N", 0.6667, 0.6667, 0.3663], ["N", 0.8333, 1.0, 0.3663], ["N", 0.6667, 0.1667, 0.3663], ["N", 0.8333, 0.5, 0.3663], ["N", 0.0, 0.8333, 0.3663], ["N", 1.0, 0.3333, 0.3663], ["H", 0.3333, 1.0, 0.3444], ["H", 0.1667, 0.1667, 0.3444], ["H", 0.3333, 0.5, 0.3444], ["H", 0.5, 0.8333, 0.3444], ["H", 0.6667, 0.6667, 0.3444], ["H", 0.6667, 0.1667, 0.3444], ["H", 0.8333, 0.5, 0.3444], ["H", 0.0, 0.8333, 0.3444], ["H", 1.0, 0.3333, 0.3444], ["Ga", 0.0022, 0.502, 0.001], ["Ga", 0.1676, 0.8351, 0.9992], ["Ga", 0.9988, 0.002, 0.0], ["Ga", 0.1649, 0.3347, 0.0017], ["Ga", 0.3326, 0.6698, 0.0018], ["Ga", 0.3334, 0.1679, 0.0001], ["Ga", 0.5013, 0.5027, 0.0018], ["Ga", 0.67, 0.8379, 0.001], ["Ga", 0.5009, 0.0055, 0.9997], ["Ga", 0.6663, 0.3332, 0.0006], ["Ga", 0.8347, 0.6707, 0.0012], ["Ga", 0.833, 0.1693, 0.9976], ["N", 0.1664, 0.67, 0.0143], ["N", 0.3326, 0.001, 0.0135], ["N", 0.1667, 0.1676, 0.0138], ["N", 0.3338, 0.5026, 0.0144], ["N", 0.5014, 0.8376, 0.0135], ["N", 0.4998, 0.3346, 0.014], ["N", 0.6677, 0.6698, 0.0144], ["N", 0.8348, 0.0043, 0.0139], ["N", 0.6671, 0.1682, 0.0138], ["N", 0.8336, 0.502, 0.0135], ["N", 0.0023, 0.8367, 0.0136], ["N", 0.9983, 0.3344, 0.0143], ["Ga", 0.1664, 0.6673, 0.0562], ["Ga", 0.3333, 0.9999, 0.0557], ["Ga", 0.1667, 0.1665, 0.0559], ["Ga", 0.3333, 0.5002, 0.0564], ["Ga", 0.5006, 0.8345, 0.0559], ["Ga", 0.5, 0.3331, 0.0561], ["Ga", 0.667, 0.6674, 0.0564], ["Ga", 0.8339, 0.0012, 0.0557], ["Ga", 0.6673, 0.1667, 0.0557], ["Ga", 0.8333, 0.5, 0.0559], ["Ga", 0.0009, 0.8342, 0.0558], ["Ga", 0.9991, 0.3329, 0.056], ["N", 0.0, 0.5, 0.0696], ["N", 0.1667, 0.8333, 0.0696], ["N", 0.0, 0.0, 0.0696], ["N", 0.1667, 0.3333, 0.0696], ["N", 0.3333, 0.6667, 0.0696], ["N", 0.3333, 0.1667, 0.0696], ["N", 0.5, 0.5, 0.0696], ["N", 0.6667, 0.8333, 0.0696], ["N", 0.5, 0.0, 0.0696], ["N", 0.6667, 0.3333, 0.0696], ["N", 0.8333, 0.6667, 0.0696], ["N", 0.8333, 0.1667, 0.0696], ["Ga", 0.0, 0.5, 0.1117], ["Ga", 0.1667, 0.8333, 0.1117], ["Ga", 0.0, 0.0, 0.1117], ["Ga", 0.1667, 0.3333, 0.1117], ["Ga", 0.3333, 0.6667, 0.1117], ["Ga", 0.3333, 0.1667, 0.1117], ["Ga", 0.5, 0.5, 0.1117], ["Ga", 0.6667, 0.8333, 0.1117], ["Ga", 0.5, 0.0, 0.1117], ["Ga", 0.6667, 0.3333, 0.1117], ["Ga", 0.8333, 0.6667, 0.1117], ["Ga", 0.8333, 0.1667, 0.1117], ["N", 0.1667, 0.6667, 0.1255], ["N", 0.3333, 1.0, 0.1255], ["N", 0.1667, 0.1667, 0.1255], ["N", 0.3333, 0.5, 0.1255], ["N", 0.5, 0.8333, 0.1255], ["N", 0.5, 0.3333, 0.1255], ["N", 0.6667, 0.6667, 0.1255], ["N", 0.8333, 1.0, 0.1255], ["N", 0.6667, 0.1667, 0.1255], ["N", 0.8333, 0.5, 0.1255], ["N", 0.0, 0.8333, 0.1255], ["N", 1.0, 0.3333, 0.1255], ["Ga", 0.1667, 0.6667, 0.1676], ["Ga", 0.3333, 1.0, 0.1676], ["Ga", 0.1667, 0.1667, 0.1676], ["Ga", 0.3333, 0.5, 0.1676], ["Ga", 0.5, 0.8333, 0.1676], ["Ga", 0.5, 0.3333, 0.1676], ["Ga", 0.6667, 0.6667, 0.1676], ["Ga", 0.8333, 1.0, 0.1676], ["Ga", 0.6667, 0.1667, 0.1676], ["Ga", 0.8333, 0.5, 0.1676], ["Ga", 0.0, 0.8333, 0.1676], ["Ga", 1.0, 0.3333, 0.1676], ["N", 0.0, 0.5, 0.1814], ["N", 0.1667, 0.8333, 0.1814], ["N", 0.0, 0.0, 0.1814], ["N", 0.1667, 0.3333, 0.1814], ["N", 0.3333, 0.6667, 0.1814], ["N", 0.3333, 0.1667, 0.1814], ["N", 0.5, 0.5, 0.1814], ["N", 0.6667, 0.8333, 0.1814], ["N", 0.5, 0.0, 0.1814], ["N", 0.6667, 0.3333, 0.1814], ["N", 0.8333, 0.6667, 0.1814], ["N", 0.8333, 0.1667, 0.1814], ["Ga", 0.0, 0.5, 0.2235], ["Ga", 0.1667, 0.8333, 0.2235], ["Ga", 0.0, 0.0, 0.2235], ["Ga", 0.1667, 0.3333, 0.2235], ["Ga", 0.3333, 0.6667, 0.2235], ["Ga", 0.3333, 0.1667, 0.2235], ["Ga", 0.5, 0.5, 0.2235], ["Ga", 0.6667, 0.8333, 0.2235], ["Ga", 0.5, 0.0, 0.2235], ["Ga", 0.6667, 0.3333, 0.2235], ["Ga", 0.8333, 0.6667, 0.2235], ["Ga", 0.8333, 0.1667, 0.2235], ["N", 0.1667, 0.6667, 0.2373], ["N", 0.3333, 1.0, 0.2373], ["N", 0.1667, 0.1667, 0.2373], ["N", 0.3333, 0.5, 0.2373], ["N", 0.5, 0.8333, 0.2373], ["N", 0.5, 0.3333, 0.2373], ["N", 0.6667, 0.6667, 0.2373], ["N", 0.8333, 1.0, 0.2373], ["N", 0.6667, 0.1667, 0.2373], ["N", 0.8333, 0.5, 0.2373], ["N", 0.0, 0.8333, 0.2373], ["N", 1.0, 0.3333, 0.2373], ["H", 0.3333, 1.0, 0.2592], ["H", 0.1667, 0.1667, 0.2592], ["H", 0.3333, 0.5, 0.2592], ["H", 0.5, 0.8333, 0.2592], ["H", 0.6667, 0.6667, 0.2592], ["H", 0.6667, 0.1667, 0.2592], ["H", 0.8333, 0.5, 0.2592], ["H", 0.0, 0.8333, 0.2592], ["H", 1.0, 0.3333, 0.2592], ["O", 0.0115, 0.9993, 0.6437], ["O", 0.8408, 0.9743, 0.8531], ["N", 0.7397, 0.3845, 0.7974], ["O", 0.4943, 0.6769, 0.9164], ["O", 0.9289, 0.2346, 0.8052], ["Sc", 0.6529, 0.7645, 0.7706], ["Sc", 0.4175, 0.7442, 0.8791], ["Sc", 0.52, 0.266, 0.8695], ["O", 0.0255, 0.1947, 0.6896], ["O", 0.1679, 0.8324, 0.9586], ["O", 0.3454, 0.846, 0.6884], ["O", 0.6729, 0.5097, 0.9162], ["Sc", 0.6713, 0.1762, 0.9308], ["Sc", 0.1655, 0.1674, 0.9367], ["N", 0.9736, 0.487, 0.8396], ["O", 0.8271, 0.3228, 0.6877], ["O", 0.1646, 0.004, 0.9151], ["Sc", 0.8805, 0.69, 0.7307], ["O", 0.1837, 0.6995, 0.7972], ["O", 0.0206, 0.6854, 0.6942], ["O", 0.3256, 0.344, 0.9167], ["O", 0.1756, 0.0126, 0.6878], ["Sc", 0.5058, 0.8332, 0.6636], ["O", 0.5043, 0.0091, 0.6414], ["Sc", 0.9946, 0.3371, 0.6651], ["O", 0.9469, 0.5597, 0.755], ["N", 0.7275, 0.5013, 0.7117], ["O", 0.3359, 0.1692, 0.9599], ["Sc", 0.5458, 0.1905, 0.7929], ["O", 0.6637, 0.3351, 0.9603], ["Sc", 0.6691, 0.6755, 0.668], ["Sc", 0.6518, 0.9111, 0.8307], ["Sc", 0.1304, 0.2768, 0.7278], ["O", 0.637, 0.9988, 0.6907], ["Sc", 0.9763, 0.091, 0.8225], ["O", 0.5027, 0.1477, 0.6912], ["O", 0.2504, 0.2075, 0.747], ["Nd", 0.4914, 0.9833, 0.7298], ["Sc", 0.3925, 0.4032, 0.7657], ["O", 0.4397, 0.1806, 0.8302], ["Sc", 0.8572, 0.516, 0.6765], ["O", 0.5214, 0.3156, 0.7588], ["Sc", 0.6705, 0.1587, 0.6677], ["O", 0.5135, 0.7376, 0.8042], ["Sc", 0.7983, 0.7974, 0.8714], ["O", 0.17, 0.8363, 0.6435], ["Sc", 0.3351, 0.5084, 0.9404], ["O", 0.3331, 0.6682, 0.6423], ["O", 0.849, 0.6652, 0.8546], ["Sc", 0.2036, 0.0304, 0.7682], ["Sc", 0.3857, 0.8408, 0.8032], ["O", 0.6344, 0.072, 0.8093], ["Sc", 0.1693, 0.1684, 0.6651], ["O", 0.3667, 0.4188, 0.8065], ["Sc", 0.8011, 0.298, 0.828], ["Sc", 0.0061, 0.8389, 0.9344], ["O", 0.9949, 0.6607, 0.9135], ["Sc", 0.1739, 0.6711, 0.6696], ["O", 0.5993, 0.7375, 0.8604], ["O", 0.3337, 0.1681, 0.6429], ["O", 0.3718, 0.9985, 0.7774], ["O", 0.347, 0.7543, 0.7476], ["Nd", 0.9062, 0.6233, 0.8064], ["Sc", 0.8852, 0.5154, 0.8754], ["O", 0.8472, 0.3637, 0.9139], ["O", 0.1679, 0.3397, 0.9619], ["Sc", 0.9979, 0.337, 0.9359], ["Sc", 0.2224, 0.3699, 0.8813], ["N", 0.0063, 0.5117, 0.6463], ["Sc", 0.3351, 0.0069, 0.6662], ["O", 0.0207, 0.1883, 0.9137], ["O", 0.1691, 0.3375, 0.6417], ["O", 0.831, 0.656, 0.6465], ["O", 0.6654, 0.9211, 0.7463], ["O", 0.1928, 0.52, 0.6931], ["Sc", 0.1477, 0.7054, 0.7549], ["O", 0.3424, 0.8241, 0.912], ["O", 0.8474, 0.8009, 0.6975], ["Sc", 0.8326, 0.5054, 0.9398], ["O", 0.5041, 0.5091, 0.9615], ["Sc", 0.2895, 0.2369, 0.8289], ["O", 0.8308, 0.1848, 0.6417], ["O", 0.832, 0.8315, 0.9136], ["O", 0.9463, 0.1455, 0.7453], ["O", 0.5085, 0.5046, 0.6452], ["Sc", 0.5093, 0.8471, 0.94], ["Nd", 0.4924, 0.3348, 0.7078], ["Sc", 0.6652, 0.6696, 0.9363], ["O", 0.998, 0.0003, 0.9596], ["O", 0.2301, 0.4448, 0.7532], ["O", 0.3123, 0.5595, 0.8569], ["O", 0.1819, 0.5025, 0.9131], ["Nd", 0.8308, 0.9973, 0.7056], ["O", 0.6731, 0.839, 0.9607], ["Sc", 0.8375, 0.018, 0.9333], ["O", 0.8361, 0.6776, 0.961], ["Sc", 0.3394, 0.0103, 0.9306], ["Sc", 0.7886, 0.1005, 0.7731], ["N", 0.8327, 0.1731, 0.9575], ["Sc", 0.0116, 0.8447, 0.6687], ["Sc", 0.3585, 0.6067, 0.7259], ["O", 0.79, 0.9431, 0.7977], ["O", 0.4226, 0.3839, 0.8613], ["O", 0.4911, 0.6655, 0.6897], ["Sc", 0.5014, 0.3373, 0.9354], ["O", 0.0094, 0.5113, 0.9607], ["N", 0.6723, 0.8284, 0.646], ["Sc", 0.7453, 0.3913, 0.7522], ["O", 0.6768, 0.1836, 0.7532], ["O", 0.7908, 0.6996, 0.7683], ["Nd", 0.1384, 0.4526, 0.8145], ["O", 0.3007, 0.3462, 0.6936], ["Sc", 0.3356, 0.4995, 0.6645], ["Sc", 0.1675, 0.6686, 0.9335], ["O", 0.3297, 0.6736, 0.9616], ["O", 0.6596, 0.9954, 0.9144], ["O", 0.137, 0.0689, 0.8049], ["N", 0.1319, 0.2596, 0.8458], ["O", 0.0883, 0.8454, 0.7505], ["O", 0.4968, 0.0098, 0.9593], ["N", 0.4966, 0.1818, 0.9102], ["Sc", 0.4748, 0.5611, 0.8382], ["O", 0.4428, 0.8613, 0.8448], ["O", 0.714, 0.3407, 0.8623], ["O", 0.508, 0.5868, 0.7474]]}, "structure_after_r2scan": {"lattice_angstrom": [[9.567, 5.524, 0.0], [-9.567, 5.524, 0.0], [0.0, 0.0, 46.485]], "sites_fractional": [["Ga", 0.0032, 0.501, 0.6067], ["Ga", 0.1661, 0.8313, 0.6039], ["Ga", 0.9988, 0.9982, 0.6042], ["Ga", 0.1665, 0.3331, 0.6021], ["Ga", 0.3337, 0.6669, 0.6027], ["Ga", 0.3327, 0.1652, 0.604], ["Ga", 0.5036, 0.5023, 0.6052], ["Ga", 0.6715, 0.8336, 0.6071], ["Ga", 0.499, 0.9982, 0.6025], ["Ga", 0.6679, 0.3336, 0.5952], ["Ga", 0.8328, 0.665, 0.6059], ["Ga", 0.8354, 0.1666, 0.6033], ["N", 0.1668, 0.6663, 0.5897], ["N", 0.3324, 0.9991, 0.5897], ["N", 0.1669, 0.1655, 0.5897], ["N", 0.3366, 0.5001, 0.59], ["N", 0.5032, 0.8334, 0.5901], ["N", 0.4995, 0.3335, 0.59], ["N", 0.6692, 0.6657, 0.5905], ["N", 0.8341, 1.0, 0.5902], ["N", 0.6666, 0.1653, 0.589], ["N", 0.836, 0.5014, 0.5903], ["N", 0.9984, 0.83, 0.5906], ["N", 0.0004, 0.3349, 0.5896], ["Ga", 0.1667, 0.6667, 0.5481], ["Ga", 0.3326, 0.9994, 0.5479], ["Ga", 0.166, 0.166, 0.548], ["Ga", 0.334, 0.5003, 0.548], ["Ga", 0.5011, 0.8328, 0.5483], ["Ga", 0.4976, 0.3337, 0.5472], ["Ga", 0.6674, 0.6672, 0.5487], ["Ga", 0.8331, 0.9991, 0.5484], ["Ga", 0.6668, 0.1645, 0.5467], ["Ga", 0.8367, 0.5034, 0.5476], ["Ga", 0.9996, 0.8329, 0.5485], ["Ga", 0.0001, 0.3341, 0.548], ["N", 0.0, 0.5, 0.5339], ["N", 0.1667, 0.8333, 0.5339], ["N", 0.0, 0.0, 0.5339], ["N", 0.1667, 0.3333, 0.5339], ["N", 0.3333, 0.6667, 0.5339], ["N", 0.3333, 0.1667, 0.5339], ["N", 0.5, 0.5, 0.5339], ["N", 0.6667, 0.8333, 0.5339], ["N", 0.5, 0.0, 0.5339], ["N", 0.6667, 0.3333, 0.5339], ["N", 0.8333, 0.6667, 0.5339], ["N", 0.8333, 0.1667, 0.5339], ["Ga", 0.0, 0.5, 0.4918], ["Ga", 0.1667, 0.8333, 0.4918], ["Ga", 0.0, 0.0, 0.4918], ["Ga", 0.1667, 0.3333, 0.4918], ["Ga", 0.3333, 0.6667, 0.4918], ["Ga", 0.3333, 0.1667, 0.4918], ["Ga", 0.5, 0.5, 0.4918], ["Ga", 0.6667, 0.8333, 0.4918], ["Ga", 0.5, 0.0, 0.4918], ["Ga", 0.6667, 0.3333, 0.4918], ["Ga", 0.8333, 0.6667, 0.4918], ["Ga", 0.8333, 0.1667, 0.4918], ["N", 0.1667, 0.6667, 0.4781], ["N", 0.3333, 1.0, 0.4781], ["N", 0.1667, 0.1667, 0.4781], ["N", 0.3333, 0.5, 0.4781], ["N", 0.5, 0.8333, 0.4781], ["N", 0.5, 0.3333, 0.4781], ["N", 0.6667, 0.6667, 0.4781], ["N", 0.8333, 1.0, 0.4781], ["N", 0.6667, 0.1667, 0.4781], ["N", 0.8333, 0.5, 0.4781], ["N", 0.0, 0.8333, 0.4781], ["N", 1.0, 0.3333, 0.4781], ["Ga", 0.1667, 0.6667, 0.436], ["Ga", 0.3333, 1.0, 0.436], ["Ga", 0.1667, 0.1667, 0.436], ["Ga", 0.3333, 0.5, 0.436], ["Ga", 0.5, 0.8333, 0.436], ["Ga", 0.5, 0.3333, 0.436], ["Ga", 0.6667, 0.6667, 0.436], ["Ga", 0.8333, 1.0, 0.436], ["Ga", 0.6667, 0.1667, 0.436], ["Ga", 0.8333, 0.5, 0.436], ["Ga", 0.0, 0.8333, 0.436], ["Ga", 1.0, 0.3333, 0.436], ["N", 0.0, 0.5, 0.4222], ["N", 0.1667, 0.8333, 0.4222], ["N", 0.0, 0.0, 0.4222], ["N", 0.1667, 0.3333, 0.4222], ["N", 0.3333, 0.6667, 0.4222], ["N", 0.3333, 0.1667, 0.4222], ["N", 0.5, 0.5, 0.4222], ["N", 0.6667, 0.8333, 0.4222], ["N", 0.5, 0.0, 0.4222], ["N", 0.6667, 0.3333, 0.4222], ["N", 0.8333, 0.6667, 0.4222], ["N", 0.8333, 0.1667, 0.4222], ["Ga", 0.0, 0.5, 0.3801], ["Ga", 0.1667, 0.8333, 0.3801], ["Ga", 0.0, 0.0, 0.3801], ["Ga", 0.1667, 0.3333, 0.3801], ["Ga", 0.3333, 0.6667, 0.3801], ["Ga", 0.3333, 0.1667, 0.3801], ["Ga", 0.5, 0.5, 0.3801], ["Ga", 0.6667, 0.8333, 0.3801], ["Ga", 0.5, 0.0, 0.3801], ["Ga", 0.6667, 0.3333, 0.3801], ["Ga", 0.8333, 0.6667, 0.3801], ["Ga", 0.8333, 0.1667, 0.3801], ["N", 0.1667, 0.6667, 0.3663], ["N", 0.3333, 1.0, 0.3663], ["N", 0.1667, 0.1667, 0.3663], ["N", 0.3333, 0.5, 0.3663], ["N", 0.5, 0.8333, 0.3663], ["N", 0.5, 0.3333, 0.3663], ["N", 0.6667, 0.6667, 0.3663], ["N", 0.8333, 1.0, 0.3663], ["N", 0.6667, 0.1667, 0.3663], ["N", 0.8333, 0.5, 0.3663], ["N", 0.0, 0.8333, 0.3663], ["N", 1.0, 0.3333, 0.3663], ["H", 0.3333, 1.0, 0.3444], ["H", 0.1667, 0.1667, 0.3444], ["H", 0.3333, 0.5, 0.3444], ["H", 0.5, 0.8333, 0.3444], ["H", 0.6667, 0.6667, 0.3444], ["H", 0.6667, 0.1667, 0.3444], ["H", 0.8333, 0.5, 0.3444], ["H", 0.0, 0.8333, 0.3444], ["H", 1.0, 0.3333, 0.3444], ["Ga", 0.0011, 0.5003, 0.0006], ["Ga", 0.1665, 0.8331, 0.9988], ["Ga", 0.9975, 0.9997, 0.9997], ["Ga", 0.164, 0.333, 0.0013], ["Ga", 0.3317, 0.6681, 0.0013], ["Ga", 0.3325, 0.166, 0.9998], ["Ga", 0.5002, 0.5008, 0.0013], ["Ga", 0.6688, 0.8359, 0.0004], ["Ga", 0.4999, 0.0033, 0.9992], ["Ga", 0.6651, 0.3313, 0.0002], ["Ga", 0.8335, 0.6687, 0.0007], ["Ga", 0.8318, 0.1671, 0.9973], ["N", 0.1657, 0.6683, 0.0141], ["N", 0.3319, 0.9992, 0.0133], ["N", 0.1657, 0.1657, 0.0136], ["N", 0.333, 0.5011, 0.0142], ["N", 0.5006, 0.8359, 0.0133], ["N", 0.4989, 0.333, 0.0138], ["N", 0.6669, 0.6682, 0.0141], ["N", 0.8337, 0.0019, 0.0137], ["N", 0.6658, 0.1664, 0.0137], ["N", 0.8326, 0.5003, 0.0134], ["N", 0.0013, 0.8347, 0.0134], ["N", 0.9977, 0.333, 0.0141], ["Ga", 0.1663, 0.6671, 0.0559], ["Ga", 0.3332, 0.9997, 0.0554], ["Ga", 0.1665, 0.1662, 0.0556], ["Ga", 0.3331, 0.5001, 0.0561], ["Ga", 0.5005, 0.8343, 0.0556], ["Ga", 0.4999, 0.3329, 0.0558], ["Ga", 0.667, 0.6673, 0.056], ["Ga", 0.8337, 0.001, 0.0555], ["Ga", 0.667, 0.1664, 0.0554], ["Ga", 0.8332, 0.4999, 0.0556], ["Ga", 0.0007, 0.8339, 0.0555], ["Ga", 0.9989, 0.3327, 0.0557], ["N", 0.0, 0.5, 0.0696], ["N", 0.1667, 0.8333, 0.0696], ["N", 0.0, 0.0, 0.0696], ["N", 0.1667, 0.3333, 0.0696], ["N", 0.3333, 0.6667, 0.0696], ["N", 0.3333, 0.1667, 0.0696], ["N", 0.5, 0.5, 0.0696], ["N", 0.6667, 0.8333, 0.0696], ["N", 0.5, 0.0, 0.0696], ["N", 0.6667, 0.3333, 0.0696], ["N", 0.8333, 0.6667, 0.0696], ["N", 0.8333, 0.1667, 0.0696], ["Ga", 0.0, 0.5, 0.1117], ["Ga", 0.1667, 0.8333, 0.1117], ["Ga", 0.0, 0.0, 0.1117], ["Ga", 0.1667, 0.3333, 0.1117], ["Ga", 0.3333, 0.6667, 0.1117], ["Ga", 0.3333, 0.1667, 0.1117], ["Ga", 0.5, 0.5, 0.1117], ["Ga", 0.6667, 0.8333, 0.1117], ["Ga", 0.5, 0.0, 0.1117], ["Ga", 0.6667, 0.3333, 0.1117], ["Ga", 0.8333, 0.6667, 0.1117], ["Ga", 0.8333, 0.1667, 0.1117], ["N", 0.1667, 0.6667, 0.1255], ["N", 0.3333, 1.0, 0.1255], ["N", 0.1667, 0.1667, 0.1255], ["N", 0.3333, 0.5, 0.1255], ["N", 0.5, 0.8333, 0.1255], ["N", 0.5, 0.3333, 0.1255], ["N", 0.6667, 0.6667, 0.1255], ["N", 0.8333, 1.0, 0.1255], ["N", 0.6667, 0.1667, 0.1255], ["N", 0.8333, 0.5, 0.1255], ["N", 0.0, 0.8333, 0.1255], ["N", 1.0, 0.3333, 0.1255], ["Ga", 0.1667, 0.6667, 0.1676], ["Ga", 0.3333, 1.0, 0.1676], ["Ga", 0.1667, 0.1667, 0.1676], ["Ga", 0.3333, 0.5, 0.1676], ["Ga", 0.5, 0.8333, 0.1676], ["Ga", 0.5, 0.3333, 0.1676], ["Ga", 0.6667, 0.6667, 0.1676], ["Ga", 0.8333, 1.0, 0.1676], ["Ga", 0.6667, 0.1667, 0.1676], ["Ga", 0.8333, 0.5, 0.1676], ["Ga", 0.0, 0.8333, 0.1676], ["Ga", 1.0, 0.3333, 0.1676], ["N", 0.0, 0.5, 0.1814], ["N", 0.1667, 0.8333, 0.1814], ["N", 0.0, 0.0, 0.1814], ["N", 0.1667, 0.3333, 0.1814], ["N", 0.3333, 0.6667, 0.1814], ["N", 0.3333, 0.1667, 0.1814], ["N", 0.5, 0.5, 0.1814], ["N", 0.6667, 0.8333, 0.1814], ["N", 0.5, 0.0, 0.1814], ["N", 0.6667, 0.3333, 0.1814], ["N", 0.8333, 0.6667, 0.1814], ["N", 0.8333, 0.1667, 0.1814], ["Ga", 0.0, 0.5, 0.2235], ["Ga", 0.1667, 0.8333, 0.2235], ["Ga", 0.0, 0.0, 0.2235], ["Ga", 0.1667, 0.3333, 0.2235], ["Ga", 0.3333, 0.6667, 0.2235], ["Ga", 0.3333, 0.1667, 0.2235], ["Ga", 0.5, 0.5, 0.2235], ["Ga", 0.6667, 0.8333, 0.2235], ["Ga", 0.5, 0.0, 0.2235], ["Ga", 0.6667, 0.3333, 0.2235], ["Ga", 0.8333, 0.6667, 0.2235], ["Ga", 0.8333, 0.1667, 0.2235], ["N", 0.1667, 0.6667, 0.2373], ["N", 0.3333, 1.0, 0.2373], ["N", 0.1667, 0.1667, 0.2373], ["N", 0.3333, 0.5, 0.2373], ["N", 0.5, 0.8333, 0.2373], ["N", 0.5, 0.3333, 0.2373], ["N", 0.6667, 0.6667, 0.2373], ["N", 0.8333, 1.0, 0.2373], ["N", 0.6667, 0.1667, 0.2373], ["N", 0.8333, 0.5, 0.2373], ["N", 0.0, 0.8333, 0.2373], ["N", 1.0, 0.3333, 0.2373], ["H", 0.3333, 1.0, 0.2592], ["H", 0.1667, 0.1667, 0.2592], ["H", 0.3333, 0.5, 0.2592], ["H", 0.5, 0.8333, 0.2592], ["H", 0.6667, 0.6667, 0.2592], ["H", 0.6667, 0.1667, 0.2592], ["H", 0.8333, 0.5, 0.2592], ["H", 0.0, 0.8333, 0.2592], ["H", 1.0, 0.3333, 0.2592], ["O", 0.0122, 0.9953, 0.6435], ["O", 0.8312, 0.9617, 0.8522], ["N", 0.7395, 0.3742, 0.7969], ["O", 0.4905, 0.6712, 0.9159], ["O", 0.9324, 0.2279, 0.8044], ["Sc", 0.6495, 0.7545, 0.7707], ["Sc", 0.4062, 0.7349, 0.8772], ["Sc", 0.5182, 0.2614, 0.8688], ["O", 0.0209, 0.1868, 0.6898], ["O", 0.1642, 0.8269, 0.9584], ["O", 0.3427, 0.8409, 0.6897], ["O", 0.669, 0.5043, 0.9156], ["Sc", 0.6685, 0.1711, 0.9303], ["Sc", 0.1629, 0.1621, 0.9364], ["N", 0.9728, 0.4785, 0.8397], ["O", 0.8262, 0.3209, 0.6887], ["O", 0.1609, 0.9982, 0.9153], ["Sc", 0.8686, 0.6811, 0.7305], ["O", 0.1646, 0.6745, 0.7943], ["O", 0.0182, 0.6794, 0.6952], ["O", 0.3224, 0.3383, 0.9165], ["O", 0.1726, 0.0084, 0.6881], ["Sc", 0.5058, 0.8285, 0.6643], ["O", 0.503, 0.0065, 0.6422], ["Sc", 0.9913, 0.3325, 0.6661], ["O", 0.9341, 0.5478, 0.7526], ["N", 0.7142, 0.5034, 0.7081], ["O", 0.3332, 0.1649, 0.9598], ["Sc", 0.5431, 0.1779, 0.7934], ["O", 0.6609, 0.3316, 0.9602], ["Sc", 0.6662, 0.6659, 0.6695], ["Sc", 0.6418, 0.901, 0.8298], ["Sc", 0.1273, 0.2627, 0.7282], ["O", 0.6368, 0.9948, 0.6912], ["Sc", 0.9714, 0.0797, 0.8223], ["O", 0.499, 0.1407, 0.6933], ["O", 0.2515, 0.1968, 0.7467], ["Nd", 0.4912, 0.9718, 0.7303], ["Sc", 0.3869, 0.393, 0.7661], ["O", 0.4374, 0.1742, 0.8299], ["Sc", 0.8543, 0.5122, 0.6766], ["O", 0.5207, 0.3095, 0.7591], ["Sc", 0.6671, 0.1557, 0.6693], ["O", 0.5067, 0.7224, 0.8032], ["Sc", 0.7886, 0.7853, 0.8703], ["O", 0.1691, 0.8326, 0.6441], ["Sc", 0.3324, 0.504, 0.9397], ["O", 0.3314, 0.6651, 0.6427], ["O", 0.8405, 0.6549, 0.852], ["Sc", 0.2005, 0.0185, 0.7683], ["Sc", 0.3666, 0.8121, 0.799], ["O", 0.6432, 0.0746, 0.8107], ["Sc", 0.1678, 0.1643, 0.6653], ["O", 0.3544, 0.4075, 0.8066], ["Sc", 0.801, 0.2876, 0.8279], ["Sc", 0.0016, 0.8328, 0.9338], ["O", 0.9913, 0.6553, 0.913], ["Sc", 0.1722, 0.6671, 0.6701], ["O", 0.5887, 0.729, 0.86], ["O", 0.3331, 0.1634, 0.6433], ["O", 0.3703, 0.9872, 0.7767], ["O", 0.3437, 0.7456, 0.7495], ["Nd", 0.9071, 0.6089, 0.8052], ["Sc", 0.8811, 0.5099, 0.8742], ["O", 0.8439, 0.3575, 0.9138], ["O", 0.1655, 0.3358, 0.9617], ["Sc", 0.9948, 0.332, 0.9355], ["Sc", 0.2182, 0.3621, 0.8807], ["N", 0.0049, 0.5079, 0.6465], ["Sc", 0.3335, 0.0026, 0.6674], ["O", 0.0167, 0.1824, 0.9137], ["O", 0.1669, 0.3334, 0.642], ["O", 0.8308, 0.6538, 0.6465], ["O", 0.6598, 0.9104, 0.7459], ["O", 0.1901, 0.5166, 0.6935], ["Sc", 0.134, 0.689, 0.7507], ["O", 0.3386, 0.8189, 0.9113], ["O", 0.8469, 0.8011, 0.6981], ["Sc", 0.8287, 0.4999, 0.9391], ["O", 0.5011, 0.5048, 0.9612], ["Sc", 0.2839, 0.2264, 0.8289], ["O", 0.8264, 0.1842, 0.6421], ["O", 0.8278, 0.825, 0.9126], ["O", 0.9436, 0.1297, 0.7457], ["O", 0.5051, 0.5008, 0.6451], ["Sc", 0.5062, 0.8419, 0.9387], ["Nd", 0.4848, 0.3245, 0.7095], ["Sc", 0.6613, 0.6645, 0.9356], ["O", 0.9949, 0.9951, 0.9594], ["O", 0.2241, 0.4327, 0.7531], ["O", 0.3028, 0.548, 0.8558], ["O", 0.1783, 0.4986, 0.913], ["Nd", 0.8267, 0.9912, 0.7063], ["O", 0.6696, 0.8342, 0.9602], ["Sc", 0.8349, 0.0126, 0.9325], ["O", 0.8326, 0.6721, 0.9606], ["Sc", 0.336, 0.0039, 0.9302], ["Sc", 0.7864, 0.0911, 0.7731], ["N", 0.8299, 0.1676, 0.9574], ["Sc", 0.0089, 0.8413, 0.6691], ["Sc", 0.3551, 0.5976, 0.7266], ["O", 0.7818, 0.9319, 0.7972], ["O", 0.4171, 0.3767, 0.8609], ["O", 0.4879, 0.6605, 0.6902], ["Sc", 0.4974, 0.3318, 0.935], ["O", 0.0057, 0.5066, 0.9605], ["N", 0.6696, 0.8209, 0.6467], ["Sc", 0.7367, 0.3773, 0.7525], ["O", 0.6709, 0.1706, 0.7536], ["O", 0.7851, 0.686, 0.7691], ["Nd", 0.1331, 0.4398, 0.8144], ["O", 0.2986, 0.3412, 0.694], ["Sc", 0.334, 0.495, 0.6649], ["Sc", 0.1642, 0.6635, 0.9331], ["O", 0.3276, 0.6697, 0.9613], ["O", 0.658, 0.9921, 0.9139], ["O", 0.1343, 0.0605, 0.8046], ["N", 0.1251, 0.2457, 0.8464], ["O", 0.0816, 0.8336, 0.7509], ["O", 0.494, 0.004, 0.959], ["N", 0.4931, 0.1755, 0.9099], ["Sc", 0.4675, 0.5527, 0.8373], ["O", 0.4275, 0.8433, 0.8417], ["O", 0.7119, 0.3307, 0.8619], ["O", 0.5023, 0.5751, 0.7475]]}, "definitions": "The barrier for holes is the channel's valence edge less the insulator's, and that for electrons is the insulator's conduction edge less the channel's. By our own rule, the glass's valence edge passes over one filled level for every 20 anions, which in oxides usually puts it 0.2 to 0.7 eV under the highest, and with nitrogen can put it further. Its conduction edge passes over up to as many empty levels that are spread over fewer than ten atoms.", "run_times": ["r²SCAN and HSE06 on the channel's crystal in our DFT code (4 atoms): 11 s on 16 vCPUs (Intel Xeon).", "melt, quench and vibrations of the glass with PET-MAD, 6 runs (102 atoms): 1,463 to 1,666 s each on 4 vCPUs (AMD EPYC, Intel Xeon).", "r²SCAN relaxation of the glass in our DFT code, 6 runs (102 atoms): 196 to 900 s each on 16 vCPUs (AMD EPYC, Intel Xeon).", "levels of the glass in our DFT code, once with HSE06 and twice with dielectric-dependent PBE0, 6 runs (102 atoms): 392 to 574 s each on 16 vCPUs (Intel Xeon).", "melt and quench of the insulator on the channel with PET-MAD, 10 runs (293 atoms): 1,364 to 2,075 s each on 16 vCPUs (AMD EPYC).", "r²SCAN relaxation of the stack in our DFT code, 10 runs (383 atoms): 501 to 1,733 s each on 16 vCPUs (Intel Xeon)."]}